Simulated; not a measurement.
{"formula": "Ca3Al2O6", "space_group": "I4/mmm", "property": "surface energy and band edges", "of": {"face": "(1 0 1)", "termination": "AlO, with O at 0.37 Å beneath it as cut"}, "method": {"name": "r²SCAN on a slab, with HSE06 for the band edges that are marked so", "program": "dft", "known_error": "In our tests on ten faces, ionisation energies were on average 0.4 eV off in HSE06 and 0.8 in r²SCAN, and up to 1.1 and 1.7 too low (MgO), and seven faces' affinities 0.3 and 0.4 eV off on average, and up to 0.9 and 1.2; the surface energy is untested."}, "notes": ["The band edges are the crystal's own, and leave out the face's states in the gap.", "The cut breaks 22.8 Ca–O (2.41 to 2.62 Å) and 5.7 Al–O (1.86 Å) bonds per nm², for the two new faces together.", "The slab is bare and stoichiometric. A learned potential (PET-OMat) chose its cut and starting positions, from which r²SCAN relaxed it, with its middle held. A reconstruction may have been missed.", "The remaining notes are on the crystal's structure and ground state.", "The gap in r²SCAN is typically 20 to 30% too narrow, by our tests."], "values": {"surface_energy_J_per_m2": 1.06, "ionisation_energy_eV": 4.72, "electron_affinity_eV": 1.51, "ionisation_energy_hse06_eV": 5.44, "electron_affinity_hse06_eV": 1.23, "gap_at_face_eV": 3.04, "empty_surface_states_below_conduction_bottom_eV": 0.18, "tensile_surface_stress_averaged_over_directions_N_per_m": 3.0, "outer_atoms_move_out_from_slab_middle_A": {"Al": -0.15, "O": 0.16}}, "structure": {"cell": {"a": 3.655, "c": 18.892}, "sites": [["Ca", "2a", 0, 0, 0], ["Ca", "4e", 0, 0, 0.1829], ["Al", "4e", 0, 0, 0.3975], ["O", "4e", 0, 0, 0.3031], ["O", "8g", 0, 0.5, 0.0832]], "relaxed_in": "r²SCAN", "starting_structure": "a calculated one from the Open Quantum Materials Database", "slab": {"atoms": 55, "thickness_A": 17.9, "surface_cell": {"a": 3.65, "b": 9.79, "gamma": 100.8}}}, "ground_state": {"method": "r²SCAN", "program": "dft", "energy_above_hull_meV_per_atom": 42, "magnetic_order": "none"}, "run_times": {"this_property": ["The learned potential PET-OMat, first guess at the structure, which DFT may not use (11 atoms): 9 s on 4 vCPUs (AMD EPYC).", "The learned potential PET-OMat, screening and relaxations of candidate slabs, 3 runs (at most 128 atoms): from 50 s (1 face) to 4.7 min (13 faces) on 16 vCPUs, summing to 8.9 min.", "r²SCAN relaxation in a fixed cell (22 atoms, 25 k-points, cell with vacuum, 4 steps): 19 s on 4 vCPUs (Intel Xeon Platinum 8488C).", "r²SCAN single point, 3 runs: from 6 s (11 atoms, 108 k-points) to 22 s (22 atoms, 36 k-points, cell with vacuum) on 4 vCPUs, summing to 35 s.", "r²SCAN relaxation in a fixed cell, 5 runs (cell with vacuum): from 7 s (33 atoms, 25 k-points, 2 steps) to 73 s (66 atoms, 10 k-points, 7 steps) on 16 vCPUs (AMD EPYC), summing to 2.5 min.", "r²SCAN single point, 5 runs: from 10 s (22 atoms, 16 k-points, cell with vacuum) to 45 s (44 atoms, 8 k-points, cell with vacuum) on 4 vCPUs (AMD EPYC), summing to 2.0 min.", "r²SCAN single point, 5 runs (cell with vacuum): from 15 s (33 atoms, 18 k-points) to 35 s (66 atoms, 12 k-points) on 16 vCPUs (AMD EPYC), summing to 2.0 min.", "r²SCAN single point with band energies, 3 runs (cell with vacuum): from 15 s (33 atoms, 36 k-points, bands at 23 k-points) to 71 s (66 atoms, 12 k-points, bands at 24 k-points) on 16 vCPUs (AMD EPYC), summing to 2.2 min.", "r²SCAN single point with band energies, 2 runs (11 atoms, bands at 1 k-point): 6 s (49 k-points) and 6 s (64 k-points) on 4 vCPUs (AMD EPYC).", "HSE06 single point with band energies (11 atoms, 49 k-points, bands at 1 k-point): 6 s on 16 vCPUs (AMD EPYC).", "HSE06 single point, 3 runs (cell with vacuum): from 17 s (22 atoms, 16 k-points) to 79 s (44 atoms, 8 k-points) on 16 vCPUs (AMD EPYC), summing to 2.4 min.", "Together these used 5.0 vCPU-hours.", "These runs were for 3 cuts of its faces together."]}}